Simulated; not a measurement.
{"title": "A matched pair for the selective deposition of Ru: RuCp₂, with no inhibitor, on Ru(0001) and on ZrO₂", "precursor": "RuCp₂ [bis(cyclopentadienyl)ruthenium]", "co-reactant": "H₂ [hydrogen]", "series": ["Selective deposition: each precursor, with no inhibitor, on two surfaces. The first is bare Ru(0001), and the second is hydroxylated monoclinic ZrO₂(-111), with 4.5 bridging OH per nm²", "Selective deposition: RuCp₂ [bis(cyclopentadienyl)ruthenium], with no inhibitor, on two surfaces. The first is bare Ru(0001), and the second is each member in turn"], "method": "Plane-wave PAW DFT, on periodic slabs. Learned potentials quenched any glass and proposed the poses and paths, and r²SCAN+rVV10 refined the lowest, so it gives the structures, bond lengths and charges. The other functionals' energies are single points on those structures, with hybrids only where the slab has a gap. A lower pose or path may exist, and only a few sorts of first reaction were searched.", "known_errors": "Such calculations failed our test of whether they predict a measured selectivity. A kinetic rule, which we fixed beforehand, turned their energies into a call of growth on one surface, on the other, or with no selectivity. It was right for 22 of 50 published cases (44%), where always saying “no selectivity” is right for 25. Of the 25 selective cases it got 6 and had 3 backwards, and it called 9 of the other 25 selective. Where all the functionals agreed it was right for 19 of 38. On 24 further cases it got 11, as does that same guess. This tests the slabs, the energies and that rule together, and says nothing of any one energy's accuracy. The simpler comparisons of rates that are given here weren't tested themselves, and neither they nor the methods' agreement should be read as a forecast of whether or where a film grows. Each surface is one small, ideal patch, which is taken to stay as it is. A rate is that of the most reactive site that was found, however scarce, so a face with few such sites can seem as reactive as one with many. Steps, grain boundaries, dirt, later reactions, the precursor's decomposition in the gas and the growth of nuclei are left out, so a ratio of first steps' rates isn't a film's selectivity. This method's transition states missed our check against measurements: r²SCAN+rVV10 put 18 of 19, mostly of small molecules on silicon and metals, lower against the gas than experiments do, and was off by 0.38 eV on average (76% of their mean size, or 3.7 decades in a rate at 250 °C), and rev-vdW-DF2 by 0.30 eV (59%). A second check judged r²SCAN+rVV10's mean errors by pass marks that we fixed beforehand. Its measurements are mostly of small molecules, and its desorptions mostly of weakly bound ones, near 200 K. The 55 free-energy barriers to desorption from metals were 22% off, mostly too high, which passes, but is no better than guessing one value for all (rev-vdW-DF2 was 30% off, mostly too low, and misses). Without Au and Ag r²SCAN+rVV10's error is 32%, which would miss. The 31 on bare oxides and graphite were 18% off, which passes (rev-vdW-DF2 was 29% off, and misses). The 20 prefactors of desorption were 1.5 decades off, mostly too high, which only just passes, but is no better than guessing one value for all. The 16 free-energy barriers to a first reaction on metals were 26% off, mostly too low, which misses (rev-vdW-DF2 was 26% off, mostly too low, and misses). The 14 free-energy barriers to a layer's decomposition on metals were 51% off, mostly too high, which misses, and is no better than guessing one value for all (rev-vdW-DF2 was 50% off, and misses). The worst was four times too high, in a perfect layer that left its fragments no free site, and 3 more layers gave no value. The 10 chances that a precursor reacts at a collision were 4.2 decades off, too high in 8, which misses, and is no better than guessing one value for all (rev-vdW-DF2 was 4.0 decades off, too high in 8, and misses). About half of those references are our estimates from the dose that saturates a face, whereas the calculation is for its best site. The 12 chances that H₂ or CH₄ reacts at a collision with a metal were 1.6 decades off, too high in 12, which passes (rev-vdW-DF2 was 1.0 decades off, too high in 10, and passes). The 43 full layers' densities were 27% off, which misses. On metals the outcome was right for 42 of 43 molecules that react on heating, and 18 of 27 that leave whole, which misses. Another 5 of its slowest cases hadn't ended. No rate was checked for a precursor of Mo, Ru or Hf, on a native oxide, or for any precursor on a layer.", "definitions": "Energies are electronic ones, in eV, with no zero-point term. A binding energy, a top and a reaction energy count from the surface and the molecule apart, and are negative where they lie lower. A reaction's top is its highest saddle, or what stands in for one, and its products may lie higher still. Its barrier is that top above the whole molecule's bound state, as it's given. No barrier was searched between that state and the gas or a path's start, so the desorption barrier is taken as the binding's size. A reaction's values are those of the site where its path was followed, and its product may lie lower at another. A table of the fastest reaction's rates takes each method's own fastest at each temperature. A star marks what is bound to the surface, and ·H a molecule or ligand that has taken up a hydrogen.", "rates": {"about": "Rates are by transition-state theory, from each named method's energies on r²SCAN+rVV10's structures, with a value for each temperature. The spread is the range of the methods' logarithms. rev-vdW-DF2 and optB88-vdW are close kin, so their agreement shows little. Gases are ideal, with their translation, rigid rotation, symmetry number and spin. Calculated vibrations are r²SCAN+rVV10's harmonic ones, of the whole molecule and of the surface's light atoms that it engages. A small imaginary one counts as real, and any under 50 cm⁻¹ is raised to that. Estimated vibrations come from a rule of ours, which turns a gas's rigid motions into soft vibrations and is fitted to calculated ones, so their prefactors are only typical ones. On 919 calculated states, most of them outside that fit, it misses the free energy's thermal part by 12% on average (about 13-fold in a rate at 280 °C), and by far more with bulky ligands, so it's shifted to match a like calculated state where there is one. Where H₂ meets a precursor's fragment, the estimate for a top or an added product is instead the median of the like calculated ones, which misses those by 7% on average. Every site is taken to cover 0.2 nm², to match the calculated one, to ignore its neighbours and to trap each molecule that strikes it while it's empty. Desorption follows from that by detailed balance. “At once” marks a constant over kT/h, about 10¹³ s⁻¹, where this theory fails and no spread is given. A reaction's rate is how fast an unreacted site is converted for good, if that were its only reaction. A product can fall back until its by-product leaves, or until a further step uses it up, which is assumed to take a second. Only the time that a site spends unreacted is counted, so a rate can exceed that step's. An H atom that splits off an arriving molecule on a metal is assumed not to return. The rate includes the wait for a molecule, so it can't exceed the collisions, and methods that all reach that limit may still differ on the barrier. Tunnelling, other conformers and a weakly bound molecule's free gliding are left out, so the spread isn't the whole error. These are single steps on an ideal face, and not rates of growth.", "celsius": [150, 250, 350], "pressures_Pa": {"precursor": 10, "co-reactant": 100}}, "surfaces": {"Ru(0001)": {"is": "bare Ru(0001)", "work_function_eV": {"r²SCAN+rVV10": 5.15}}, "ZrO₂": {"is": "hydroxylated monoclinic ZrO₂(-111), with 4.5 bridging OH per nm²", "note": "Every OH bridges two Zr, whereas half of those on the like face of HfO₂ are terminal, so the two differ in their sites as well as their cation.", "slab's_band_edges_from_the_vacuum_eV": {"r²SCAN+rVV10": {"highest_filled": -6.52, "lowest_empty": -2.09}, "HSE06-D3(BJ)": {"highest_filled": -7.22, "lowest_empty": -1.67}}}}, "precursor_on_the_clean_surfaces": {"Ru(0001)": {"doubts": ["Some of these results are doubtful; see the notes after them."], "whole_molecule": {"shortest_distances_Å": {"its Ru to the face's Ru": 2.47, "its C to the face's Ru": 2.13}, "its_most_stretched_bond": "Ru–C, by 111%", "bader_charge_of_the_bound_molecule_e": -0.47, "binding_energy_eV": {"r²SCAN+rVV10": -2.71, "rev-vdW-DF2": -2.33, "optB88-vdW": -2.21, "spread": "0.50 eV (18%)"}, "vibrations": "calculated"}, "fastest_reaction_by_r²SCAN+rVV10_at_250_C": {"equation": "RuCp₂ → C₁₀H₉Ru* + H*, by C–H scission", "doubts": ["Some of these results are doubtful; see the notes after them."], "sort": "scission of one of its C–H bonds", "lengths_at_its_top_Å": {"C–H, parting": 1.55}, "bader_charge_of_the_gas's_atoms_at_its_end_e": -0.76, "vibrations": "calculated", "log10_prefactor_per_second_at_250_C": 12.5, "notes_on_the_results": {"doubts": ["By r²SCAN+rVV10 at 250 °C its H could return within a second, so its rate holds only if that H is carried off."]}}, "log10_rate_of_the_fastest_reaction_per_site_per_second": {"r²SCAN+rVV10": [4.2, 4.2, 4.1], "rev-vdW-DF2": [4.2, 4.2, 4.1], "optB88-vdW": [4.2, 4.2, 4.1], "spread": [0.0, 0.0, 0.0]}, "notes_on_the_results": {"doubts": ["The bound molecule comes within 2.9 Å of its periodic image, so its energy includes that contact.", "The bound molecule has a bond far longer than in the gas (Ru–C, by 111%), so it's only loosely called whole. Its binding, and the barriers that count from it, are those of a molecule that has already opened or partly come apart."]}}}, "co_reactant_on_the_clean_surface": {"Ru(0001)": {"doubts": ["Some of these results are doubtful; see the notes after them."], "whole_molecule": {"shortest_distances_Å": {"its H to the face's Ru": 1.7}, "its_most_stretched_bond": "H–H, by 28%", "bader_charge_of_the_bound_molecule_e": -0.07, "binding_energy_eV": {"r²SCAN+rVV10": -0.68, "rev-vdW-DF2": -0.51, "optB88-vdW": -0.43, "spread": "0.25 eV (37%)"}, "vibrations": "calculated", "desorption": {"log10_prefactor_per_second_at_250_C": 14.7, "log10_rate_constant_per_second": {"r²SCAN+rVV10": [7.1, 8.5, 9.5], "rev-vdW-DF2": [9.1, 10.2, 10.9], "optB88-vdW": [10.1, 11.0, 11.6], "spread": [3.0, 2.5, 2.1]}}}, "fastest_reaction_by_r²SCAN+rVV10_at_250_C": {"equation": "H₂ → H* + H*", "doubts": ["Some of these results are doubtful; see the notes after them."], "sort": "scission of its H–H bond", "lengths_at_its_top_Å": {"H–H, parting": 1.17}, "bader_charge_of_the_gas's_atoms_at_its_end_e": -0.56, "barrier_eV": {"r²SCAN+rVV10": 0.02, "rev-vdW-DF2": 0.03, "optB88-vdW": 0.04, "spread": "0.02 eV"}, "top_eV": {"r²SCAN+rVV10": -0.66, "rev-vdW-DF2": -0.48, "optB88-vdW": -0.38, "spread": "0.28 eV (42%)"}, "reaction_energy_eV": {"r²SCAN+rVV10": -1.38, "rev-vdW-DF2": -1.17, "optB88-vdW": -1.04, "spread": "0.34 eV (25%)"}, "vibrations": "calculated", "notes_on_the_results": {"doubts": ["By r²SCAN+rVV10 at 250 °C its H could return within a second, so its rate holds only if that H is carried off."]}}, "log10_rate_of_the_fastest_reaction_per_site_per_second": {"r²SCAN+rVV10": [6.3, 6.2, 6.2], "rev-vdW-DF2": [6.3, 6.2, 6.2], "optB88-vdW": [6.3, 6.2, 6.2], "spread": [0.0, 0.0, 0.0]}, "notes_on_the_results": {"doubts": ["The bound molecule has a bond far longer than in the gas (H–H, by 28%), so it's only loosely called whole."]}}}, "co_reactant_on_what_the_precursor_leaves_at_250_C": {"ZrO₂": {"the_fragment": "It's the product of O–H* + RuCp₂ → O–Ru(C₅H₅)* + CpH. The fragment is taken as given. That first reaction has doubts of its own. An atom that is called the face's may be the fragment's.", "cell": "1.33 nm², 136 atoms before the gas, 1×1 k-points and 540 eV", "whole_molecule": {"shortest_distances_Å": {"its H to the face's Zr": 2.83}, "bader_charge_of_the_bound_molecule_e": 0.0, "binding_energy_eV": {"r²SCAN+rVV10": -0.08, "rev-vdW-DF2": -0.05, "optB88-vdW": -0.07, "HSE06-D3(BJ)": -0.1, "ωB97M-V": -0.11, "spread": "0.06 eV"}, "vibrations": "calculated", "desorption": {"log10_rate_constant_per_second": {"r²SCAN+rVV10": ["at once", "at once", "at once"], "rev-vdW-DF2": ["at once", "at once", "at once"], "optB88-vdW": ["at once", "at once", "at once"], "HSE06-D3(BJ)": ["at once", "at once", "at once"], "ωB97M-V": ["at once", "at once", "at once"]}}}, "fastest_reaction_by_r²SCAN+rVV10_at_250_C": {"equation": "Ru(C₅H₅)* + H₂ → RuH(C₅H₅)* + H*, with that H on an atom that held the fragment", "doubts": ["Some of these results are doubtful; see the notes after them."], "sort": "scission of its H–H bond across the fragment's bond to the face", "lengths_at_its_top_Å": {"H–H, parting": 1.04, "H–O, forming": 1.4, "Ru–H, forming": 1.75}, "bader_charge_of_the_gas's_atoms_at_its_end_e": 0.18, "barrier_eV": {"r²SCAN+rVV10": 0.91, "rev-vdW-DF2": 0.9, "optB88-vdW": 0.97, "HSE06-D3(BJ)": 0.88, "ωB97M-V": 1.05, "spread": "0.17 eV (19%)"}, "top_eV": {"r²SCAN+rVV10": 0.83, "rev-vdW-DF2": 0.86, "optB88-vdW": 0.9, "HSE06-D3(BJ)": 0.78, "ωB97M-V": 0.93, "spread": "0.15 eV (18%)"}, "reaction_energy_eV": {"r²SCAN+rVV10": -0.56, "rev-vdW-DF2": -0.45, "optB88-vdW": -0.43, "HSE06-D3(BJ)": -0.73, "ωB97M-V": -0.66, "spread": "0.30 eV (54%)"}, "vibrations": "calculated", "log10_prefactor_per_second_at_250_C": 11.2, "notes_on_the_results": {"doubts": ["By r²SCAN+rVV10 at 250 °C its product mostly falls back, so its rate rests on the assumed further step, and would be higher if that is quicker.", "A path with a saddle 0.20 eV lower was passed over, for its poorer product or its other stages."]}}, "log10_rate_of_the_fastest_reaction_per_site_per_second": {"r²SCAN+rVV10": [-6.4, -5.6, -6.2], "rev-vdW-DF2": [-6.7, -6.6, -7.1], "optB88-vdW": [-7.2, -6.8, -7.2], "HSE06-D3(BJ)": [-5.8, -4.2, -4.8], "ωB97M-V": [-7.6, -5.5, -5.4], "spread": [1.8, 2.6, 2.4]}, "other_reactions": [{"equation": "Ru(C₅H₅)* + H₂ → RuH* + CpH", "r²SCAN+rVV10": {"top_eV": 2.07, "reaction_energy_with_the_by_product_in_the_gas_eV": 3.39}, "notes_on_the_results": {"doubts": ["A path with a saddle 0.31 eV lower was passed over, for its poorer product or its other stages."]}}]}}, "comparison": {"about": "These are calculated steps on ideal slabs, and no forecast of whether or where a film grows, even where the methods agree. A rule that we built on such steps called 22 of 50 published cases of selective deposition rightly (44%), where always saying “no selectivity” gets 25. What follows comes from the same states as the rates above. The precursor's uptake is how often an empty site gains it for at least a second. Where the bound molecule stays that long, every collision is assumed to count, less any that a calculated saddle before that state turns back. Otherwise it's the collisions times the chance of its likeliest reaction that leaves its central atom there. It has a range where a product can fall back or carry that atom off, or where the whole molecule, if it ignored its neighbours, would fill most sites but leaves within a second, as the further step that uses that state up takes a second or no time. Where r²SCAN+rVV10 has a by-product leave within that second, its calculated exit is the further step, and gives no range.", "log10_of_the_precursor's_uptake_on_Ru(0001)_over_that_on_ZrO₂": {"r²SCAN+rVV10": ["16.3 to 18.5", "13.9 to 15.8", "12.2 to 14.0"], "rev-vdW-DF2": [19.0, 16.2, 14.3], "optB88-vdW": ["14.9 to 16.0", 13.8, 12.2], "spread": [4.1, 2.4, 2.1]}, "at_250_C": "By r²SCAN+rVV10, on Ru(0001) the precursor binds by 2.7 eV and stays, and is assumed to be taken up at every collision, which is an upper limit, as any barrier on its way in is left out. On Ru(0001) its bound state already has a bond far longer than in the gas, and so is partly reacted. On ZrO₂ the precursor is taken up by reacting (O–H* + RuCp₂ → O–Ru(C₅H₅)* + CpH), at under 10^-10 s⁻¹, or at very roughly 10^-10 s⁻¹ if the product of another path (RuCp₂ → Ru(C₅H₅)* + C₅H₅*), which can fall back, is used up at once. On ZrO₂ part of that reaction's way has no calculated top, so the rate may be too high. Its calculated uptake is at least tenfold faster on Ru(0001) by all 3 methods."}}